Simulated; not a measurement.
{"formula": "Pr2(HPO3)3·H2O", "space_group": "P2_1/c", "property": "effective masses", "method": {"name": "r²SCAN without spin–orbit coupling or phonons, as the bare bands' conductivity masses, averaged over each edge's carriers at 300 K", "program": "Our DFT code and BoltzTraP2 26.3.1"}, "notes": ["A carrier's mass is the harmonic mean over directions.", "The distance to the next band is the least at one k-point, among the states within 0.1 eV of the edge.", "A density-of-states mass gives the effective density of states at 300 K, and can lie under the conductivity mass where a band isn't parabolic.", "Real 4f levels, which are left out, can lie within the gap, and then take the place of a band edge.", "Values are capped at 50 mₑ. A heavier mass is only rough, and the interpolation's noise can make it far too light.", "Coordinates of k are in the reciprocal axes of the conventional cell.", "The remaining notes are on the crystal's structure and ground state.", "Pr is calculated as trivalent, with its 4f electrons held in the core, so their moment and levels are left out. Its PAW file is pslibrary's, regenerated with an added f projector that was set by agreement with VASP.", "Pr's filled 4f level can really lie above the anions' bands, and narrow the gap greatly.", "The gap in r²SCAN is usually too narrow, unless a real 4f level lies inside it."], "caution": "Some of these results are doubtful; see the notes after them.", "structure": {"cell": {"a": 9.631, "b": 8.043, "c": 13.609, "beta": 113.49}, "sites": [["Pr", "4e", 0.0903, 0.2131, 0.462], ["Pr", "4e", 0.317, 0.079, 0.2676], ["H", "4e", 0.1439, 0.7453, 0.3336], ["H", "4e", 0.2788, 0.0714, 0.83], ["H", "4e", 0.3056, 0.7296, 0.5212], ["H", "4e", 0.3606, 0.0308, 0.7516], ["H", "4e", 0.4972, 0.1074, 0.0204], ["P", "4e", 0.0447, 0.6158, 0.3286], ["P", "4e", 0.2679, 0.6951, 0.1], ["P", "4e", 0.4446, 0.2488, 0.0542], ["O", "4e", 0.057, 0.1681, 0.1144], ["O", "4e", 0.061, 0.0883, 0.2897], ["O", "4e", 0.14, 0.0362, 0.8796], ["O", "4e", 0.1444, 0.564, 0.0445], ["O", "4e", 0.1925, 0.6719, 0.6434], ["O", "4e", 0.3361, 0.1894, 0.1053], ["O", "4e", 0.3451, 0.1167, 0.7974], ["O", "4e", 0.3431, 0.1556, 0.453], ["O", "4e", 0.4115, 0.6181, 0.1809], ["O", "4e", 0.4179, 0.66, 0.8707]], "relaxed_in": "r²SCAN", "starting_structure": "a calculated one from the Materials Project"}, "values": {"electron_mass_mₑ": 9.2, "electron_masses_by_direction_mₑ": {"at 22° from [101]": 4.7, "along b": 11, "along [10−1]": 38}, "electron_density_of_states_mass_mₑ": 8.8, "effective_density_of_conduction_states_at_300_K_per_cm3": 6.5e+20, "conduction_bottom_at": "zone-boundary point k = (0.5, 0, 0)", "distance_to_the_next_conduction_band_eV": 0.0, "hole_mass_mₑ": 26, "hole_masses_by_direction_mₑ": {"at 8° from a": 19, "along b": 20, "at 8° from the normal to the ab plane": "over 50"}, "hole_density_of_states_mass_mₑ": 16, "effective_density_of_valence_states_at_300_K_per_cm3": 1.6e+21, "valence_top_at": "zone-boundary point k = (0.5, 0.5, 0)", "distance_to_the_next_valence_band_eV": 0.0}, "ground_state": {"method": "r²SCAN", "program": "our DFT code", "energy_above_hull_meV_per_atom": 29, "magnetic_order_without_4f_moments": "none"}, "notes_on_the_results": {"notes": ["Holes, whose edge lies at the zone-boundary point k = (0.5, 0.5, 0): 19.0 mₑ at 8° from a, 20.5 along b and 68 at 8° from the normal to the ab plane, with a harmonic mean of 25.9. Their density-of-states mass, with all bands and valleys, is 16.2 mₑ. Two bands meet at the edge, to within 5 meV.", "A check of the slopes at some points suggests that the interpolation makes the electrons about 9% too heavy."], "on_the_method": {"known_error": "We have no test on bands as narrow as its electrons' and holes', whose masses depend strongly on the functional, and whose real carriers often hop as small polarons."}}, "run_times": {"this_property": ["Our DFT code, r²SCAN single point with band energies, 6 runs (80 atoms, 12 k-points): from 13 s (bands at 2 k-points) to 3.3 min (bands at 320 k-points) on 16 vCPUs (AMD EPYC), summing to 11 min.", "BoltzTraP2, band interpolation and Boltzmann transport (80 atoms, 24 bands, 319 irreducible k-points): 7 s on 4 vCPUs (AMD EPYC).", "Together these used 2.8 vCPU-hours."]}}